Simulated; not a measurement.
{"series": "WCl2* + H* → WCl* + HCl*, on the clean faces of conductors", "what_changes": "the face", "about": "These values are gathered from the members' own records, and the series may have further members that aren't given here. A pair of members is compared in the methods that have both. The methods disagree on it if two put it in opposite orders, each by more than any stated margin, and it's otherwise too close to tell if one is within that margin. Signs are counted likewise. A percentage is null where the mean size is within the margin. Agreement between methods doesn't show that they're right.", "quantities": [{"quantity": "the reaction's energy, in eV", "methods_and_checks": ["Plane-wave PAW DFT. rev-vdW-DF2 made the structures and vibrations, from starts that learned potentials proposed, and r²SCAN+rVV10, optB88-vdW and RPBE are single points on those structures. optB88-vdW is close kin to rev-vdW-DF2, so their agreement shows little, and RPBE has no dispersion, so it binds large fragments too weakly. A star marks what is adsorbed. Each fragment is alone in its cell on a clean face, where a film that grows is crowded and rough. Energies are electronic, with no zero-point energy unless they say so. Against 9 binding energies of H, O and small molecules on Ru, Rh and Ir, derived from measurements, the mean absolute error was 0.33 eV (29% of the mean size) in rev-vdW-DF2, 0.49 (43%) in r²SCAN+rVV10, 0.33 (29%) in optB88-vdW and 0.29 (25%) in RPBE. In rev-vdW-DF2, all of them were too strong. RPBE's error is mostly that of NH₃ and two alkanes, which it binds too weakly or not at all. In rev-vdW-DF2, 7 differences between them of over 0.2 eV (0.61 on average) were 25% off, and 100% had the right sign. So rev-vdW-DF2 missed our pass mark (0.2 eV and 25%, with differences under 50% off and 85% right in sign). Trends between faces are barely tested. No measured case had a halogen, a precursor or a large ligand, or was on Mo or a compound. In all 26 whole reactions that were checked against tabulated enthalpies (of metal halides, carbonyls and RuO₄), all four methods put the way from the gaseous precursor to the film too far uphill, by a mean 1.6 to 1.9 eV a molecule (47% to 57% of the mean size). Their spread doesn't show this error, and how it's shared among the steps is unknown."], "members": [{"member": "W(110)", "rev-vdW-DF2": 2.45, "r²SCAN+rVV10": 2.59, "optB88-vdW": 2.41, "RPBE": 2.08}, {"member": "tetragonal WSi₂(112)", "rev-vdW-DF2": 1.46, "r²SCAN+rVV10": 1.66, "optB88-vdW": 1.47, "RPBE": 1.28}], "agreement": {"margin": 0.05, "all methods but RPBE": {"on_each_member's_sign": {"agree": 2, "disagree": 0}, "on_each_pair's_order": {"agree": 1, "disagree": 0}}, "all methods": {"on_each_member's_sign": {"agree": 2, "disagree": 0}, "on_each_pair's_order": {"agree": 1, "disagree": 0}}, "r²SCAN+rVV10 against rev-vdW-DF2": {"on_each_member's_sign": {"agree": 2, "disagree": 0}, "on_each_pair's_order": {"agree": 1, "disagree": 0}, "mean_difference": 0.17, "mean_absolute_difference_as_percent_of_the_mean_size": 8.7, "mean_absolute_difference_in_changes_between_members_as_percent_of_their_mean_size": 6.1}, "optB88-vdW against rev-vdW-DF2": {"on_each_member's_sign": {"agree": 2, "disagree": 0}, "on_each_pair's_order": {"agree": 1, "disagree": 0}, "mean_difference": -0.015, "mean_absolute_difference_as_percent_of_the_mean_size": 1.3, "mean_absolute_difference_in_changes_between_members_as_percent_of_their_mean_size": 5.1}, "RPBE against rev-vdW-DF2": {"on_each_member's_sign": {"agree": 2, "disagree": 0}, "on_each_pair's_order": {"agree": 1, "disagree": 0}, "mean_difference": -0.275, "mean_absolute_difference_as_percent_of_the_mean_size": 14.1, "mean_absolute_difference_in_changes_between_members_as_percent_of_their_mean_size": 19.2}}}, {"quantity": "the barrier, as the rise from the reactants to the highest of them, the top and the products, in eV", "methods_and_checks": ["Plane-wave PAW DFT. rev-vdW-DF2 made the structures and vibrations, from starts that learned potentials proposed, and r²SCAN+rVV10, optB88-vdW and RPBE are single points on those structures. optB88-vdW is close kin to rev-vdW-DF2, so their agreement shows little, and RPBE has no dispersion, so it binds large fragments too weakly. A star marks what is adsorbed. Each fragment is alone in its cell on a clean face, where a film that grows is crowded and rough. Energies are electronic, with no zero-point energy unless they say so. Against 15 barriers of small molecules on Ru, Rh, Ir and NiAl, derived from measurements (three are those of functionals that match molecular beams, one of them RPBE), the mean absolute error was 0.41 eV (46% of the mean size) in rev-vdW-DF2, 0.50 (55%) in r²SCAN+rVV10, 0.35 (39%) in optB88-vdW and 0.16 (18%) in RPBE. On average rev-vdW-DF2 put the 7 from the gas 0.56 eV (77%) too low, the 5 splittings on the surface 0.29 eV (31%) too low and the 3 recombinations 0.28 eV (22%) too high. In rev-vdW-DF2, 29 differences between them of over 0.2 eV (0.87 on average) were 58% off, and 86% had the right sign. So rev-vdW-DF2 missed our pass mark (0.2 eV and 25%, with differences under 50% off and 85% right in sign). RPBE met it. Trends between faces are barely tested. No measured case had a halogen, a precursor or a large ligand, or was on Mo or a silicide. In all 26 whole reactions that were checked against tabulated enthalpies (of metal halides, carbonyls and RuO₄), all four methods put the way from the gaseous precursor to the film too far uphill, by a mean 1.6 to 1.9 eV a molecule (47% to 57% of the mean size). Their spread doesn't show this error, and how it's shared among the steps is unknown."], "members": [{"member": "W(110)", "note": "On the lowest proposed path DFT couldn't converge this step's saddle, so the barrier is only an estimate, which may be too high or too low. ", "rev-vdW-DF2": 2.76, "r²SCAN+rVV10": 3.01, "optB88-vdW": 2.72, "RPBE": 2.44}, {"member": "tetragonal WSi₂(112)", "rev-vdW-DF2": 1.68, "r²SCAN+rVV10": 1.88, "optB88-vdW": 1.69, "RPBE": 1.59}], "agreement": {"margin": 0.05, "all methods but RPBE": {"on_each_member's_sign": {"agree": 2, "disagree": 0}, "on_each_pair's_order": {"agree": 1, "disagree": 0}}, "all methods": {"on_each_member's_sign": {"agree": 2, "disagree": 0}, "on_each_pair's_order": {"agree": 1, "disagree": 0}}, "r²SCAN+rVV10 against rev-vdW-DF2": {"on_each_member's_sign": {"agree": 2, "disagree": 0}, "on_each_pair's_order": {"agree": 1, "disagree": 0}, "mean_difference": 0.225, "mean_absolute_difference_as_percent_of_the_mean_size": 10.1, "mean_absolute_difference_in_changes_between_members_as_percent_of_their_mean_size": 4.6}, "optB88-vdW against rev-vdW-DF2": {"on_each_member's_sign": {"agree": 2, "disagree": 0}, "on_each_pair's_order": {"agree": 1, "disagree": 0}, "mean_difference": -0.015, "mean_absolute_difference_as_percent_of_the_mean_size": 1.1, "mean_absolute_difference_in_changes_between_members_as_percent_of_their_mean_size": 4.6}, "RPBE against rev-vdW-DF2": {"on_each_member's_sign": {"agree": 2, "disagree": 0}, "on_each_pair's_order": {"agree": 1, "disagree": 0}, "mean_difference": -0.205, "mean_absolute_difference_as_percent_of_the_mean_size": 9.2, "mean_absolute_difference_in_changes_between_members_as_percent_of_their_mean_size": 21.3}}}]}